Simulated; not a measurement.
{"formula": "K2ThF6", "space_group": "P-62m", "property": "lattice thermal conductivity", "of": {"temperature_K": 600}, "method": {"name": "the phonons' Boltzmann equation with three-phonon, four-phonon and isotope scattering, and wave-like tunnelling between branches, on forces from r²SCAN", "program": "The DFT code, phono3py 4.13 and FourPhonon 1.3, with our own scripts for the force constants", "known_error": "In our tests near 300 K, some in PBEsol, crystals that were too anharmonic for this method or had imaginary modes came out at 0.3 to 4 times the measured value."}, "notes": ["The crystal is taken as perfectly ordered, and any mixing of its elements on one kind of site, as in a solid solution, would usually lower the conductivity, and greatly if their masses differ widely.", "An element's sites are numbered in the order in which the structure lists them.", "Wavevectors q are in the reciprocal axes of the conventional cell.", "The vibrations are calculated without spin–orbit coupling, which can shift them with such heavy atoms.", "The remaining notes are on the crystal's structure and ground state.", "The gap of a halide in r²SCAN is typically 25 to 35% too narrow, by our tests."], "caution": "Some of these results are doubtful; see the notes after them.", "structure": {"cell": {"a": 6.56, "c": 3.819}, "sites": [["K", "2c", "1/3", "2/3", 0], ["Th", "1b", 0, 0, 0.5], ["F", "3f", 0.2298, 0, 0], ["F", "3g", 0.6506, 0, 0.5]], "relaxed_in": "r²SCAN", "starting_structure": "a calculated one from the Materials Project"}, "values": {"conductivity_W_per_m_K": null}, "ground_state": {"method": "r²SCAN", "program": "dft", "energy_above_hull_meV_per_atom": 0, "magnetic_order": "none"}, "notes_on_the_results": {"notes": ["The conductivity isn't settled, since at 600 K the calculated widths of its phonons are on average 12.9% of their frequencies, and we trust this perturbation theory only up to 8%. Without four-phonon scattering, whose calculated rates are unsure once they are so high, the mean width would be 8.0%. The fitted force constants give no imaginary phonon.", "The solution itself came to 0.98 W/(m K), as a mean over directions. That and the figures below may be far off, and count as no values. In our tests, crystals that were too anharmonic mostly came out at 0.4 to 0.9 times their measured conductivities, but CuI at 4 times. The force constants were fitted to the forces in 100 randomly displaced supercells, with Born charges found by perturbation theory with r²SCAN.", "By direction, the solution came to 0.78 W/(m K) in the plane of a and b, and 1.37 along c.", "The heat capacity is 2.55 MJ/(m³ K). In displacements as large as classical thermal motion's, the cubic forces are 28% of the harmonic ones. The strongest bonds set that figure, which says little of a loosely held atom. Over all the modes, most of which carry little heat, the phonons' widths are on average 12.9% of their frequencies, and would be 8.0% without four-phonon scattering. Four-phonon collisions make 29% of the scattering of those that carry the heat.", "Half of the heat is carried by phonons below 47 cm⁻¹, and nine tenths below 283, in a spectrum that reaches 458. Half is carried by free paths of over 3.5 nm, in modes that hold 1.2% of the heat capacity. Half is carried by phonons that are faster than 2.3 km/s, and half by those that live longer than 1.4 ps. These medians follow whichever modes still carry the heat, so more scattering can raise them.", "By frequency, in steps of 50 cm⁻¹ from zero, the shares of the heat are 51, 23, 8, 3, 4, 2, 4 and 4%, with 1% above 400. By branch, counted from the lowest at each wavevector, the first 6 carry 14, 30, 27, 2, 3 and 4%, and the other 21 together 20%.", "These are the 8 modes with the largest shares of the heat on this mesh of 1,053 wavevectors, each with its number of equivalent wavevectors, its frequency, speed and lifetime, and their joint share: branch 3 at q = (1/9, 0, 0), ×6, 25 cm⁻¹, 3.6 km/s, 12 ps, 7.1%; branch 3 at q = (1/9, 0, 1/13), ×12, 38 cm⁻¹, 4.5 km/s, 3.4 ps, 5.7%; branch 2 at q = (1/9, 0, 1/13), ×12, 25 cm⁻¹, 2.6 km/s, 8.5 ps, 5.0%; branch 3 at q = (0, 0, 1/13), ×2, 34 cm⁻¹, 5.0 km/s, 8.7 ps, 3.8%; branch 2 at q = (1/9, 0, 0), ×6, 12 cm⁻¹, 1.9 km/s, 18 ps, 3.0%; branch 2 at q = (1/9, 1/9, 1/13), ×12, 35 cm⁻¹, 2.6 km/s, 4.9 ps, 2.2%; branch 2 at q = (2/9, 1/9, 1/13), ×24, 43 cm⁻¹, 3.0 km/s, 2.1 ps, 2.2%; branch 2 at q = (2/9, 0, 1/13), ×12, 37 cm⁻¹, 2.7 km/s, 3.6 ps, 1.7%. The modes nearest Γ also stand for the longer waves that the mesh misses, so their shares, and those of the lowest frequencies, depend on the mesh. The four-phonon rates are sampled at random, so the lifetime and share of a mode that is scattered mostly that way can be far off.", "It would be 31% higher without four-phonon scattering, the same with one isotope of each element, and the same by relaxation times. Tunnelling between modes gives 36% of it, or 0.35 W/(m K), which is left out of the shares of the heat above. Our own correction for the longest sound waves, which phono3py's mesh samples poorly, gives 8% of the conductivity. In grains of 100 nm, whose walls scatter every phonon, it is 0.92 W/(m K), or 94% as much. That includes 0.35 W/(m K) of tunnelling, which was calculated again with the walls' scattering added to the modes' widths. Of the heat in those grains, tunnelling aside, half is carried below 52 cm⁻¹ and nine tenths below 299, and the lowest three branches carry 68%. With tunnelling, the conductivity within such a grain is 0.73 W/(m K) along a, 0.73 along b and 1.30 along c. Tunnelling isn't calculated again for the mean values without four-phonon scattering and with one isotope of each element, but is held at 0.35 W/(m K).", "By the fitted force constants, the lowest optical mode at Γ is 68 cm⁻¹, moving the atoms mostly along c, with 100% of its kinetic energy on K; and the lowest mode of the waves that double the cell, at M, is 39 cm⁻¹, moving the atoms mostly along c, with 69% of its kinetic energy on Th and 25% on F (14% on F1 and 11% on F2). Under 40 cm⁻¹ the fit can be off by tens of cm⁻¹, and can hide a weak instability. A mode can be low because its atoms are heavy, so these shares needn't show which atom is held most loosely.", "At 600 K its phonons are strongly damped. Heat then also shifts their frequencies, which is left out, and can change the value by a third or more.", "A separate calculation of its harmonic spectrum, by frozen waves, found no imaginary mode at its own wavevectors.", "The remaining notes are on the crystal's structure and ground state.", "Learned potentials relaxed some other structures of this formula and put them higher, and DFT didn't calculate them, so one may still be lower."]}, "run_times": {"this_property": ["Drawing of randomly displaced supercells: 2 s on 4 vCPUs (AMD EPYC).", "r²SCAN single point, 102 runs: from 9 s (27 atoms, 2×2×2 k-mesh) to 27 s (45 atoms, 2×2×2 k-mesh) on 4 vCPUs (AMD EPYC), summing to 27 min.", "r²SCAN single point, 2 runs (45 atoms, 9 k-points): 10 s each on 16 vCPUs (AMD EPYC).", "r²SCAN DFPT permittivity and Born charges with their ground state (9 atoms, 96 k-points, further k-points of its own for the field's response): 14 s on 4 vCPUs (AMD EPYC).", "phono3py and FourPhonon, phonon Boltzmann transport with three-phonon scattering and randomly sampled four-phonon processes, after a fit of force constants to given forces (9 atoms, 1,053 three-phonon q-points): 3.6 min on 16 vCPUs (AMD EPYC).", "Together these used 2.9 vCPU-hours."]}}